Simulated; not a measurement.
{"formula": "ScVO3", "space_group": "R-3", "property": "electronic permittivity and Born charges", "method": {"name": "HSE06 perturbation theory, with the ions held, on the structure from r²SCAN+U (U = 1 eV on V), in its magnetic order", "program": "dft", "known_error": "In our tests of HSE06 on 15 magnetic insulators, beside four in which it gave no value or didn't finish, the electronic permittivity was typically 6% from the measured one, and no crystal's mean error was much over 10%, except in two compounds of Eu, whose values were 20 and 51% too high."}, "notes": ["The indices and the reflectance, at normal incidence, hold well below the gap and above the vibrations, and the polarisability is by Clausius and Mossotti's relation. A single permittivity is a mean over directions, and the single index and the reflectance follow from the mean electronic permittivity. The principal indices are listed lowest first, and the birefringence is their spread.", "Tensors have x along a and y in the plane of a and b, and a Born tensor is that of the atom at its site's listed position, with a row for each direction of the field.", "The structure's stability wasn't tested in HSE06.", "The remaining notes are on the crystal's structure and ground state.", "In our tests on oxides, the gap in r²SCAN with a U missed measured ones by 0.5 eV on average, and was about as often too wide as too narrow.", "r²SCAN+U can choose the wrong magnetic order, or give one to a crystal that really has none."], "caution": "Some of these results are doubtful; see the notes after them.", "structure": {"cell": {"a": 5.197, "c": 14.026}, "sites": [["Sc", "6c", 0, 0, 0.1405], ["V", "6c", 0, 0, 0.3491], ["O", "18f", 0.0092, 0.3042, 0.2522]], "relaxed_in": "r²SCAN+U (U = 1 eV on V)", "starting_structure": "a calculated one from the Alexandria database"}, "values": {"electronic_permittivity": 4.63, "refractive_index": 2.15, "principal_refractive_indices": [2.084, 2.184, 2.184], "birefringence": 0.101, "reflectance_below_the_gap": 0.133, "electronic_polarisability_Å3_per_formula_unit": 7.15, "electronic_permittivity_tensor": [[4.77, 0, 0], [0, 4.77, 0], [0, 0, 4.34]], "born_charges_e": [{"site": "Sc", "mean": 3.95, "tensor": [[4.0, 0.02, 0], [-0.02, 4.0, 0], [0, 0, 3.85]]}, {"site": "V", "mean": 3.53, "tensor": [[3.66, -0.05, 0], [0.05, 3.66, 0], [0, 0, 3.27]]}, {"site": "O", "mean": -2.49, "tensor": [[-2.39, 0.04, -0.57], [0.01, -2.72, -0.42], [-0.7, -0.35, -2.37]]}]}, "ground_state": {"method": "r²SCAN+U", "program": "dft", "energy_above_hull_meV_per_atom": 46, "magnetic_order": "ferromagnetic", "kind_of_order_is_decided_in_this_method": false}, "notes_on_the_results": {"notes": ["Where the gap without exact exchange is narrow or closed, as it is here, HSE06's electronic permittivity can be far off.", "The remaining notes are on the crystal's structure and ground state.", "Another structure of this formula, one from the Materials Project in space group Pnma, lies 11 meV per atom below the crystal.", "The magnetic order is undecided, since the lowest states are too close to rank with confidence.", "The gap depends on the order: in r²SCAN+U and on the same k-points, another state, with opposed spins and no net moment, has a gap that is 0.26 eV wider."]}, "run_times": {"this_property": ["HSE06 single point (10 atoms, 98 k-points, spin-polarised): 70 s on 16 vCPUs (Intel Xeon).", "HSE06 DFPT permittivity and Born charges with their ground state (10 atoms, 98 k-points, further k-points of its own for the field's response, spin-polarised): 2.9 min on 32 vCPUs (Intel Xeon).", "Together these used 1.8 vCPU-hours."]}}